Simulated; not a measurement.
{"formula": "Zr2TiPd4Sb4", "space_group": "I-42m", "property": "electric field gradients and quadrupole couplings", "method": {"name": "r²SCAN", "program": "dft", "known_error": "In our tests on 74 crystals, 83 quadrupole couplings of various elements lay typically 10% from the measured ones, and within 25% four times in five, though small ones can be far off."}, "notes": ["The gradients are for atoms at rest. Vzz is the tensor's principal value of largest size. A coupling is the size of eQVzz/h, for the isotope's tabulated quadrupole moment Q (Stone, IAEA, INDC(NDS)-0833, 2021). A site's number counts its element's sites in the structure's order.", "Spin–orbit coupling is left out, which can move the gradients at and beside Sb. In our tests it moved some heavy elements' by next to nothing, and Bi's in Bi₂Se₃ by over half."], "caution": "Some of these results are doubtful; see the notes after them.", "structure": {"cell": {"a": 6.287, "c": 12.426}, "sites": [["Zr", "4d", 0, 0.5, 0.25], ["Ti", "2a", 0, 0, 0], ["Pd", "8i", 0.2336, 0.2336, 0.1255], ["Sb", "4c", 0, 0.5, 0], ["Sb", "4e", 0, 0, 0.2634]], "relaxed_in": "r²SCAN", "starting_structure": "a calculated one from the Open Quantum Materials Database"}, "values": {"sites": {"Zr": {"Vzz_1e21_V_per_m2": -1.45, "asymmetry": 0.0, "isotope": "91Zr", "quadrupole_coupling_size_MHz": 6.15, "highest_NQR_line_MHz": 1.85}, "Ti": {"Vzz_1e21_V_per_m2": -0.65, "asymmetry": 0.0, "isotope": "49Ti", "quadrupole_coupling_size_MHz": 3.86, "highest_NQR_line_MHz": 0.827}, "Pd": {"Vzz_1e21_V_per_m2": null}, "Sb1": {"Vzz_1e21_V_per_m2": -6.86, "asymmetry": 0.31, "Vzz_axis": "along c", "isotope": "121Sb", "quadrupole_coupling_size_MHz": 90.1, "highest_NQR_line_MHz": 26.5}, "Sb2": {"Vzz_1e21_V_per_m2": 8.14, "asymmetry": 0.99, "isotope": "121Sb", "quadrupole_coupling_size_MHz": 107, "highest_NQR_line_MHz": 28.3}}}, "ground_state": {"method": "r²SCAN", "program": "dft", "energy_above_hull_meV_per_atom": 6, "magnetic_order": "none"}, "notes_on_the_results": {"notes": ["In 10²¹ V/m², Vzz comes out as +4.02 (asymmetry 0.33) at Pd. That isn't given as a value, since it's what is left of large parts that cancel, on which our codes have disagreed.", "By Löwdin's projections, Sb1's p orbital along the axis of Vzz holds 1.28 electrons, and the two across it 1.25 each on average; Sb2's p orbital along the axis of Vzz holds 1.20 electrons, and the two across it 1.26 each on average. These counts move charge from anions to cations, so they compare only between sites with like neighbours, and to about 0.03 electron. In our tests an imbalance of under 0.2 electron followed the gradient poorly.", "Where the asymmetry is near 1, Vzz's sign and axis say little.", "The remaining notes are on the crystal's structure and ground state.", "Without spin–orbit coupling, a narrow gap in r²SCAN of a compound of Sb, Te, Hg or Tl can be too wide as well as too narrow."]}, "run_times": {"this_property": ["r²SCAN single point with electric field gradients (11 atoms, 147 k-points): 18 s on 4 vCPUs (AMD EPYC).", "r²SCAN single point (11 atoms, 147 k-points): 25 s on 4 vCPUs (AMD EPYC).", "Together these used 2.9 vCPU-minutes."]}}